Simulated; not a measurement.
{"formula": "MoNi4Ru", "space_group": "Cmcm", "property": "orbital make-up of the electronic states", "method": {"name": "r²SCAN, with Löwdin's projections of the states", "program": "our DFT code", "known_error": "In our tests on 61 crystals, our DFT code and VASP agreed within 0.05 eV on a centre and 1 point on a share nine times in ten, but another choice of orbitals often changes a share by 10 to 60% of itself, and typically moves a centre by 0.1 eV, or by 0.3 for an early metal's d and 0.7 for a metal's p."}, "notes": ["Our DFT code projects the states on free atoms' orbitals, made orthogonal by Löwdin's method, and our own script averages over energy, so counts and shares are approximate.", "A shell's centre is the mean energy of the middle 80% of its filled states, over all its element's atoms, and its marks are the means around their 10% and 90% points. Its count includes its share of the bonds, so a formally empty shell has one too.", "Energies are from the Fermi level, and states are counted down to −12 eV, or −17 for Mo 4d. A shell may have gaps between its marks, so its centre is a mean and needn't be a level. Weight in a distant band can pull a mark far out, and the centre too.", "Densities of states are of both spins, and are converged to about 5%, except beside narrow peaks and in dips. Those at the Fermi level are averaged over about 0.1 eV, so beside a steep edge they take in its tail.", "The rest of the states lies in shells that aren't named, such as most elements' outer s, or in no orbital, as between the atoms. Most metals' empty p shells aren't projected on, so their neighbours' counts and shares take in part of that weight."], "caution": "The crystal's structure or ground state is in some doubt; see the notes after the results.", "values": {"filled_shells": {"Mo 4d": {"electrons_per_atom": 5.3, "centre_eV": -3.43, "lower_mark_eV": -5.6, "upper_mark_eV": -1.0}, "Ni 3d": {"electrons_per_atom": 8.8, "centre_eV": -2.19, "lower_mark_eV": -4.2, "upper_mark_eV": -0.7}, "Ru 4d": {"electrons_per_atom": 7.3, "centre_eV": -3.39, "lower_mark_eV": -5.5, "upper_mark_eV": -1.0}}, "states_at_the_fermi_level_per_eV_per_atom": 0.7, "mean_states_per_eV_per_atom_in_ranges_from_the_fermi_level": {"−1.5 to 0 eV": 1.55, "−0.3 to 0 eV": 0.6, "0 to 0.3 eV": 0.88, "0 to 1.5 eV": 0.9}, "shares_at_the_fermi_level_percent": {"Ni 3d": 59, "Ru 4d": 23, "Mo 4d": 14, "the rest": 5}, "states_at_the_fermi_level_per_eV_per_atom_of_its_element": {"Mo 4d": 0.59, "Ni 3d": 0.61, "Ru 4d": 0.95}}, "structure": {"cell": {"a": 4.975, "b": 13.995, "c": 4.031}, "sites": [["Mo", "4c", 0, 0.1244, 0.25], ["Ni", "8g", 0.246, 0.4584, 0.25], ["Ni", "8g", 0.2489, 0.292, 0.25], ["Ru", "4c", 0, 0.6251, 0.25]], "relaxed_in": "r²SCAN", "starting_structure": "a calculated one from the Alexandria database"}, "ground_state": {"method": "r²SCAN", "program": "our DFT code", "energy_above_hull_meV_per_atom": 42, "magnetic_order": "ferromagnetic", "kind_of_order_is_decided_in_this_method": false}, "notes_on_the_results": {"notes": ["Within 1.5 eV of the Fermi level the density of states, per eV and atom and averaged over about 0.1 eV, is highest (2.33) at −0.75 eV. Within 1.5 eV of the Fermi level it is lowest (0.58) at −0.15 eV.", "The remaining notes are on the crystal's structure and ground state.", "The magnetic order is undecided, since the lowest states are too close to rank with confidence. DFT often gives a metal weak moments that the real one lacks, so this one's may not be real."]}, "run_times": {"this_property": ["Our DFT code, r²SCAN single point with density of states (12 atoms, 576 k-points, 3,136-point k-mesh for the density of states, spin-polarised): 89 s on 16 vCPUs (AMD EPYC)."]}}